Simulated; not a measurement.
{"material": "A free film of polar orthorhombic (Pca2₁) Hf0.5Zr0.5O2 with (011) faces, 6 layers of cations thick, at its crystal's own lattice, bare", "series": ["A free film of polar orthorhombic (Pca2₁) Hf0.5Zr0.5O2 with (011) faces, at its crystal's own lattice, bare. What changes is the thickness.", "A free film of a compound in the phase polar orthorhombic (Pca2₁) with (011) faces, 6 layers of cations thick, at its crystal's own lattice, bare. What changes is the compound.", "A free film of Hf0.5Zr0.5O2 with faces that come from the fluorite cube's {110}, 6 layers of cations thick, at its crystal's own lattice, bare. What changes is the phase and its face.", "A free film of polar orthorhombic (Pca2₁) Hf0.5Zr0.5O2 with (011) faces, 6 layers of cations thick, at its crystal's own lattice. What changes is what cancels the polarisation's bound charge."], "method": "Plane-wave PAW DFT in VASP 6.6.1, with static nuclei and a 600 eV cutoff, on a neutral periodic film of Hf6Zr6O24 with 14 Å of vacuum and a dipole correction. It was cut from the crystal's r²SCAN+rVV10 structure (indexed on a cell of 5.248, 5.039 and 5.061 Å at 90.0°, 90.2° and 90.0°), with a face of 5.248 × 7.142 Å at 89.9°. Hf and Zr fill alternate planes, which cross the film. Energies are on a 2×1 k-mesh that is shifted off Γ. Levels are on a 2×2 one with Γ, which can miss a band's edge, and so are HSE06's energies, as differences from r²SCAN+rVV10's. One-shot HSE06 is HSE06's energy and levels on r²SCAN+rVV10's orbitals, without self-consistency. There is no vibrational energy, substrate or electrode. The learned potential PET-MAD, with an electrostatic term of ours, relaxed 948 arrangements of a face on 2 cuts between the layers of cations, with the inside held, and then 56 whole films. It also relaxed 11 starts made from the forms that like films take at another thickness or strain, in a smaller cell or in a like compound, or from its own with Hf and Zr exchanged. With steps from PET-MAD, r²SCAN+rVV10 relaxed 5 structures, and this is the lowest that keeps the phase. The others ended -2.37, -2.37, -2.37 and -2.37 eV from it. One that only DFT keeps may have little or no barrier against leaving its phase. No larger cell was searched, and no other phase unless this film or a like one fell into it. Every atom was free, with no symmetry. The other functionals' values are single points on that structure and on its crystal's. By our own marks, a film keeps its phase if at most a twentieth of its middle layers' bonds break, as few are new, and as vectors they lie within 0.35 Å of the crystal's on average. A bond that moves by over 1.2 Å counts as broken.", "known_errors": ["r²SCAN+rVV10's bare surface energies, as means over Wulff shapes, against 17 measured on oxides, nearly all by calorimetry on powders: 28% off on average (our mark is 25%), and 7 are too large in size; the changes between them are 79% off (mark 50%), and 37 of 49 go the right way. This missed our marks. The measurements disagree too: monoclinic ZrO2 has 3.45 J/m² by its heat of solution (Radha et al., 2009), and 1.93 by that of adsorbing water (Drazin and Castro, 2015).", "r²SCAN+rVV10's shifts of the outer atoms, against 18 from diffraction on TiO2, Al2O3, MgO and ZnO: 64% off on average (our mark is 40%), and 12 are too large in size; 16 of 18 have the right sign. This missed our marks.", "The crystals' ionisation energies in HSE06, one-shot or self-consistent, against 9 from photoemission on oxides and GaN: 7% off on average (our mark is 10%), and 3 are too large in size; the changes between them are 71% off (mark 50%), and 24 of 27 go the right way. This missed our marks.", "A search with twice the effort, from another seed, found a lower form, by over 0.02 J/m², in 0 of 40 bare films that keep their phase. The largest gain was 0.00 J/m², or 0% of their mean surface energy.", "The records give the forms so found, but a film with no such start may have missed as much.", "In PBEsol, Quantum ESPRESSO's energies for each area differ from VASP's by 1.1% on average, in 82 of our bare films.", "On average over the 306 of our bare Hf0.5Zr0.5O2 films that had both, one-shot HSE06 differs from self-consistent HSE06 by 0.2% in the energy for each area, +0.05 eV (+0.6%) in the ionisation energy and +0.13 eV (+2.4%) in the gap."], "doubts": ["Some of these results are doubtful; see the notes after them."], "thickness_at_the_crystal's_density_nm": 1.07, "r²SCAN+rVV10_phase": "Of the 53 bonds that its middle has as cut, it has broken 0, and it has made 2 new. As vectors they lie 0.27 Å from the crystal's. The coordination there is 6.6. So it keeps its phase. It is only metastable, as another film that was found lies 2.37 eV a cell (198 meV per cation) lower in r²SCAN+rVV10, at the same lattice. Of the 53 bonds that that one's middle has as cut, it has broken 7, and it has made 6 new. As vectors they lie 0.67 Å from the crystal's. The coordination there is 6.3. So it has left its phase, as it was cut. Of the compound's crystals that we calculated, each turned and strained to fit, the nearest to its middle is tetragonal (P4₂/nmc), with the atoms a root-mean-square 0.26 Å off, and the next is polar orthorhombic (Pca2₁), at 0.46 Å. That is no close fit.", "energies": {"about": "The film's energy over that of its crystal, for the area of its two faces, so it's their mean.", "excess_energy_J_per_m2": {"r²SCAN+rVV10": 2.112, "r²SCAN": 1.859, "PBEsol": 1.751, "LDA": 2.001, "one-shot HSE06": 1.73, "HSE06": 1.724, "spread_as_percent_of_the_main_value": 18}, "the_compound's_usual_phase": "monoclinic (P2₁/c)", "the_film's_energy_over_that_phase's_crystal_meV_per_cation": {"r²SCAN+rVV10": 862.1, "r²SCAN": 779.6, "PBEsol": 737.8, "LDA": 823.6, "one-shot HSE06": 740.5, "HSE06": 738.7}, "its_own_crystal's_part_of_that_meV_per_cation": {"r²SCAN+rVV10": 38.7, "r²SCAN": 54.6, "PBEsol": 55.2, "LDA": 43.3, "one-shot HSE06": 66.1, "HSE06": 66.5}}, "r²SCAN+rVV10_stress": {"about": "The film's stress beyond its crystal's, as the mean of its two faces. It's positive where a face would shrink, and x is along the cell's first axis.", "excess_stress_N_per_m": {"xx": 0.03, "yy": 4.22, "xy": -0.92}}, "r²SCAN+rVV10_polarisation": {"the_crystal's_bound_charge_by_formal_charges": "0.91 e on each face of the cell (39 μC/cm²), positive on the bottom", "cations'_mean_shift_against_the_anions_along_x_y_and_the_normal_A": {"in_the_crystal": [0.016, 0.204, -0.203], "in_the_film's_middle": [0.032, 0.224, -0.068]}, "about_that_shift": "The film's is the crystal's, plus the mean change in each middle cation's offset from the centre of the 8 anions that are its nearest in the unstrained crystal.", "that_shift_in_the_middle_along_the_crystal's_as_percent_of_it": 72}, "levels_eV": {"the_top's_vacuum_over_the_bottom's": {"r²SCAN+rVV10": 0.68, "r²SCAN": 0.68, "PBEsol": 0.62, "LDA": 0.62, "HSE06": 0.75}, "about_the_edges": "Against the vacuum beside each face. The film's own edges are its last filled and first empty levels, wherever in the film they lie. The crystal's edges are those of the bulk, placed by the mean potential at the middle layers' cations, so they leave out surface states and confinement.", "the_film's_own_edges": {"r²SCAN+rVV10": {"top": {"ionisation_energy": 6.37, "electron_affinity": 3.0}, "bottom": {"ionisation_energy": 5.68, "electron_affinity": 2.31}, "gap": 3.37}, "one-shot HSE06": {"top": {"ionisation_energy": 7.12, "electron_affinity": 2.53}, "bottom": {"ionisation_energy": 6.44, "electron_affinity": 1.85}, "gap": 4.59}, "HSE06": {"top": {"ionisation_energy": 7.07, "electron_affinity": 2.64}, "bottom": {"ionisation_energy": 6.31, "electron_affinity": 1.89}, "gap": 4.43}}, "the_crystal's_edges": {"r²SCAN+rVV10": {"top": {"ionisation_energy": 7.23, "electron_affinity": 2.65}, "bottom": {"ionisation_energy": 6.55, "electron_affinity": 1.97}, "gap": 4.58}, "one-shot HSE06": {"top": {"ionisation_energy": 7.98, "electron_affinity": 2.19}, "bottom": {"ionisation_energy": 7.3, "electron_affinity": 1.5}, "gap": 5.79}, "HSE06": {"top": {"ionisation_energy": 7.99, "electron_affinity": 2.28}, "bottom": {"ionisation_energy": 7.24, "electron_affinity": 1.53}, "gap": 5.71}}}, "r²SCAN+rVV10_structure": {"about": "Coordinations are Hoppe's effective ones, with their weighted bond lengths. An anion's charge is Bader's, with its hydrogens'. A face's anions are those down to 1.2 Å under its outer layer of cations.", "space_group_within_0.05_A": "P1", "its_cut_leaves_two_like_faces": false, "the_crystal": {"coordination": 6.8, "bond_A": 2.139, "bader_charge_e": 2.67, "anions": ["4 O on 3 cations at 2.11 Å, -1.33 e", "4 O on 4 cations at 2.18 Å, -1.34 e"]}, "layers_of_cations_from_the_top": {"coordination": [5.2, 6.3, 6.6, 6.6, 6.3, 5.1], "bond_A": [2.082, 2.132, 2.13, 2.138, 2.13, 2.089], "bader_charge_e": [2.61, 2.65, 2.66, 2.67, 2.66, 2.6]}, "spacings_between_them_A": [1.511, 1.967, 1.723, 1.856, 1.58], "their_changes_from_the_crystal's_percent": [-15.8, 10.7, -3.9, 4.4, -11.9], "each_face's_anions_and_any_foreign_ones_inside": {"top": ["2 O on 2 cations at 2.00 Å, -1.24 e", "3 O on 3 cations at 2.12 Å, -1.31 e"], "bottom": ["2 O on 2 cations at 2.01 Å, -1.25 e", "2 O on 3 cations at 2.16 Å, -1.33 e"]}, "cell_A": [[5.248, 0.0, 0.0], [0.018, 7.142, 0.0], [0.0, 0.0, 24.2]], "fractional_positions": {"O": "0.0795 0.2366 0.7108; 0.2135 0.7487 0.6889; 0.6228 0.1224 0.6825; 0.7457 0.7013 0.6799; 0.3486 0.4628 0.6310; 0.2473 0.0084 0.6140; 0.8564 0.3964 0.6112; 0.7567 0.9564 0.5995; 0.1355 0.7211 0.5569; 0.6173 0.6393 0.5399; 0.2232 0.2458 0.5363; 0.7216 0.2141 0.5280; 0.8203 0.8951 0.4732; 0.2962 0.9693 0.4671; 0.2442 0.5070 0.4651; 0.7481 0.4664 0.4499; 0.1809 0.2451 0.3986; 0.6517 0.1379 0.3921; 0.2405 0.7255 0.3838; 0.7385 0.7403 0.3819; 0.7094 0.4444 0.3221; 0.1155 0.0289 0.3205; 0.2349 0.4578 0.3100; 0.5653 0.9468 0.2892", "Hf": "0.0306 0.4898 0.6786; 0.5290 0.2201 0.6095; 0.0210 0.9920 0.5390; 0.5143 0.7238 0.4616; 0.9920 0.4919 0.3782; 0.4312 0.1905 0.3247", "Zr": "0.9630 0.9886 0.6783; 0.4707 0.7438 0.6226; 0.9582 0.4855 0.5305; 0.4601 0.2552 0.4654; 0.9950 0.9763 0.3955; 0.4880 0.6923 0.3184"}}, "notes_on_the_results": {"doubts": ["By formal charges, the crystal's polarisation and any moved ions leave over 11 μC/cm² on each face. So its energy and stress include those of the field and the changed polarisation throughout it, and aren't its faces' own.", "Any faces with which it leaves its phase are passed over, so its faces needn't be those that it has at other thicknesses.", "No barrier towards the lower film was calculated, so this one may only rest on a shoulder on the way there."]}, "run_times": ["a crystal's r²SCAN+rVV10 relaxation in VASP, with steps from PET-MAD, 5 runs (12 to 24 atoms): 246 to 776 s each on 16 vCPUs (AMD EPYC, Intel Xeon).", "a search of the faces with the learned potential PET-MAD, 2 runs (36 atoms): 404 to 718 s each on 16 vCPUs (Intel Xeon).", "a film's r²SCAN+rVV10 relaxation in VASP, with steps from PET-MAD, 7 runs (36 atoms): 300 to 2,147 s each on 16 vCPUs (AMD EPYC, Intel Xeon).", "relaxations with the learned potential PET-MAD, 2 runs (36 atoms): 54 to 69 s each on 8 vCPUs (AMD EPYC, Intel Xeon).", "a film's single points in VASP, in r²SCAN+rVV10, r²SCAN, PBEsol and the LDA, with Bader's charges by critic2 (36 atoms): 598 s on 16 vCPUs (AMD EPYC).", "a film's one-shot HSE06 single point in VASP, after one in r²SCAN+rVV10 (36 atoms): 500 s on 16 vCPUs (AMD EPYC).", "a film's HSE06 single point in VASP, after one in r²SCAN+rVV10 (36 atoms): 2,465 s on 32 vCPUs (AMD EPYC).", "a crystal's single points in VASP, in r²SCAN+rVV10, r²SCAN, PBEsol and the LDA, with Bader's charges by critic2 (12 atoms): 135 s on 8 vCPUs (AMD EPYC).", "a crystal's one-shot HSE06 single point in VASP, after one in r²SCAN+rVV10, 3 runs (12 atoms): 174 to 210 s each on 8 vCPUs (AMD EPYC).", "a crystal's HSE06 single point in VASP, after one in r²SCAN+rVV10, 3 runs (12 atoms): 929 to 1,441 s each on 32 vCPUs (AMD EPYC).", "a crystal's single points in VASP, in r²SCAN+rVV10, r²SCAN, PBEsol and the LDA, with Bader's charges by critic2, 2 runs (12 atoms): 169 to 322 s each on 16 vCPUs (AMD EPYC)."]}